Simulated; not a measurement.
{"formula": "Co2HfIn", "space_group": "Fm-3m", "property": "Bader charges", "method": {"name": "r²SCAN, with Bader's analysis of the density", "program": "our DFT code", "known_error": "In our tests on over 100 crystals, our DFT code's and VASP's mean charges of an element differed by 0.01 e in the median, and by about 0.3 e at most, in perchlorates, where our DFT code's match a calculation with all the electrons."}, "notes": ["A Bader charge is not an oxidation state: in a salt it's usually smaller, and in an alloy it also counts how the atoms share the space.", "Our own script averages the atoms' charges, and gives any maximum of the density on a bond between two like atoms of a non-metal or metalloid to those atoms.", "Electrons between the atoms, as in an electride, count as an atom's unless the density has a maximum there.", "The values leave out spin–orbit coupling.", "The remaining notes are on the crystal's structure and ground state.", "r²SCAN can give a metal moments that are too large, or that the real one lacks, and can choose the wrong order."], "caution": "The crystal's structure or ground state is in some doubt; see the notes after the results.", "structure": {"cell": {"a": 6.25}, "sites": [["Co", "8c", 0.25, 0.25, 0.25], ["Hf", "4a", 0, 0, 0], ["In", "4b", 0.5, 0.5, 0.5]], "relaxed_in": "r²SCAN", "starting_structure": "a calculated one from the Materials Project"}, "values": {"mean_charges_e": {"Co": -0.72, "Hf": 1.43, "In": 0.0}, "mean_basin_volumes_Å3": {"Co": 15.1, "Hf": 13.7, "In": 17.1}}, "ground_state": {"method": "r²SCAN", "program": "our DFT code", "energy_above_hull_meV_per_atom": 0, "magnetic_order": "antiferromagnetic"}, "notes_on_the_results": {"notes": ["The remaining notes are on the crystal's structure and ground state.", "In its magnetic order, a distortion strains the crystal by up to 2.0%, which is averaged out in the structure that is given."]}, "run_times": {"this_property": ["Our DFT code, r²SCAN single point with Bader charges (8 atoms, 720 k-points, spin-polarised): 1.7 min on 4 vCPUs (AMD EPYC)."]}}